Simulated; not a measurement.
{"formula": "YNb3Se6", "space_group": "P6_3/mcm", "property": "relaxed structure and formation energy", "method": {"name": "r²SCAN", "program": "dft", "known_error": "On compounds other than oxides and halides in our tests, it missed measured formation enthalpies by 0.06 eV per atom and volumes by 1.6% on average. Its competing phases and elements may have used any of our builds. Put on one zero, their energies agreed within 0.13 meV per atom in nine of ten, but about one magnetic run in fifty ended in another state."}, "notes": ["A learned potential took the relaxation's first steps, and DFT finished it. No distortion of lower symmetry was looked for, except any that an order of spins or orbitals brings, so the crystal may be unstable against one.", "The hull is built from a list of measured and predicted phases of these elements, in the same method. Most of those were relaxed by a learned potential and then loosely by DFT, which in a few left the potential's cell as it was.", "In our tests the cohesive energies of 22 transition metals missed by 0.4 eV per atom on average, and a compound carries its elements' errors in proportion.", "A label such as Nb1 counts that element's sites, in the structure's order.", "Our list of phases has no other structure of this formula, so none was compared."], "caution": "Some of these results are doubtful; see the notes after them.", "structure": {"cell": {"a": 6.078, "c": 14.319}, "sites": [["Y", "2b", 0, 0, 0], ["Nb", "2a", 0, 0, 0.25], ["Nb", "4c", "1/3", "2/3", 0.25], ["Se", "12k", 0.3394, 0, 0.134]], "relaxed_in": "r²SCAN", "before_relaxation": {"source": "a guess, made by putting other elements into another crystal's structure, and relaxing or resizing it with learned potentials", "space_group": "P6_3/mcm", "cell": {"a": 6.12, "c": 14.248}, "sites": [["Y", "2b", 0, 0, 0], ["Nb", "2a", 0, 0, 0.25], ["Nb", "4c", "1/3", "2/3", 0.25], ["Se", "12k", 0.3398, 0, 0.1336]]}}, "values": {"formation_energy_eV_per_atom": -1.336, "energy_above_hull_meV_per_atom": 0, "cohesive_energy_eV_per_atom": 5.19, "band_gap_eV": 0.44, "gap_is_direct": false, "least_direct_gap_eV": 0.9, "density_g_per_cm3": 6.1, "volume_Å3_per_atom": 22.9, "magnetic_order": "none", "dimensions_of_bonding": 3, "is_polar": false, "nearest_neighbours_Å": {"Nb–Se": 2.61, "Y–Se": 2.82}, "neighbours": {"Y": "6 Se at 2.82 Å [YSe₆ octahedron, angles 79 to 101°]", "Nb1": "6 Se at 2.65 Å and 6 Nb at 3.51 Å [NbSe₆ trigonal prism]", "Nb2": "6 Se at 2.61 Å and 6 Nb at 3.51 Å [NbSe₆ trigonal prism]", "Se": "3 Nb (2 at 2.61 and 1 at 2.65 Å) and 1 Y at 2.82 Å"}, "shortest_distances_of_other_pairs_Å": {"Y–Nb": 3.58}, "lowest_mixture_of_other_formulas": [{"formula": "Nb5Se8", "space_group": "P6_3/mmc", "share_of_atoms": 0.487, "formation_energy_eV_per_atom": -1.043, "structure_is_by_analogy": true}, {"formula": "Nb3Se4", "space_group": "P6_3/m", "share_of_atoms": 0.263, "formation_energy_eV_per_atom": -1.028, "structure_is_from": "the Materials Project"}, {"formula": "Y2Se3", "space_group": "Fddd", "share_of_atoms": 0.25, "formation_energy_eV_per_atom": -2.198, "structure_is_from": "the Materials Project"}], "energy_above_that_mixture_meV_per_atom": -9}, "notes_on_the_results": {"notes": ["With a gap as narrow as this crystal's, r²SCAN can put the wrong valley lowest, as it does in Ge.", "Through its 6 Se, Y shares faces with 2 Nb, and corners with 12 Nb. Through its 6 Se, Nb1 shares faces with 2 Y, and edges with 6 Nb. Through its 6 Se, Nb2 shares edges with 6 Nb, and corners with 6 Y.", "The formation energy is relative to hcp Y (ferromagnetic in r²SCAN, unlike the real metal; the moments lower that metal by about 40 meV per Y atom), bcc Nb and trigonal Se.", "The relaxed crystal is itself among the listed phases, one built by analogy with a form of PbNb₃S₆.", "No moments survive from a start with parallel spins.", "The band gap is indirect, from Γ to M. The least direct gap lies at Γ.", "In r²SCAN, a gap as narrow as this crystal's is often half the real one, or less."]}, "run_times": {"relaxation_and_ground_state": ["The learned potential PET-MAD, first guess at the structure, which DFT may not use (20 atoms): 24 s on 4 vCPUs (Intel Xeon).", "r²SCAN single point, 3 runs (20 atoms): from 24 s (108 k-points) to 33 s (144 k-points) on 4 vCPUs (Intel Xeon), summing to 88 s.", "r²SCAN relaxation (20 atoms, 50 k-points, 5 steps): 11 s on 16 vCPUs (Intel Xeon).", "r²SCAN single point with band energies, 2 runs (20 atoms, 75 k-points): 14 s (bands at 45 k-points) and 23 s (bands at 18 k-points) on 16 vCPUs (Intel Xeon).", "Together these used 20 vCPU-minutes."]}}